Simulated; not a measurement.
{"formula": "ZnZrTe2", "space_group": "Amm2", "property": "relaxed structure and formation energy", "method": {"name": "r²SCAN", "program": "dft", "known_error": "On compounds other than oxides and halides in our tests, it missed measured formation enthalpies by 0.06 eV per atom and volumes by 1.6% on average. Its competing phases and elements may have used any of our builds. Put on one zero, their energies agreed within 0.13 meV per atom in nine of ten, but about one magnetic run in fifty ended in another state."}, "notes": ["A learned potential took the relaxation's first steps, and DFT finished it. No distortion of lower symmetry was looked for, except any that an order of spins or orbitals brings, so the crystal may be unstable against one.", "The values with spin–orbit coupling rest on a further run, with no atom moved. All the others leave it out.", "The hull is built from a list of measured and predicted phases of these elements, in the same method. Most of those were relaxed by a learned potential and then loosely by DFT, which in a few left the potential's cell as it was.", "In our tests the cohesive energies of 22 transition metals missed by 0.4 eV per atom on average, and a compound carries its elements' errors in proportion.", "The states at the Fermi level are averaged over about 0.1 eV.", "A label such as Te1 counts that element's sites, in the structure's order.", "The formation energy is relative to hcp Zn, ω-Zr (lower in r²SCAN than its usual form) and trigonal Te.", "Our list of phases has no other structure of this formula, so none was compared."], "values": {"formation_energy_eV_per_atom": -0.725, "energy_above_hull_meV_per_atom": 102, "cohesive_energy_eV_per_atom": 3.65, "band_gap_eV": 0.0, "states_at_fermi_level_per_eV_per_atom": 0.13, "unenhanced_sommerfeld_coefficient_mJ_per_K2_per_mol_of_atoms": 0.31, "density_g_per_cm3": 7.13, "volume_Å3_per_atom": 23.96, "magnetic_order": "none", "formation_energy_with_spin_orbit_eV_per_atom": -0.718, "band_gap_with_spin_orbit_eV": 0.0, "states_at_fermi_level_with_spin_orbit_per_eV_per_atom": 0.13, "dimensions_of_bonding": 3, "is_polar": true, "nearest_neighbours_Å": {"Zn–Te": 2.79, "Zn–Zr": 2.87}, "neighbours": {"Zn": "5 Te (1 at 2.79 and 4 at 2.84 Å) and 2 Zr at 2.87 Å", "Zr": "2 Zn at 2.87 Å and 7 Te (2 at 2.95, 4 at 3.05 and 1 at 3.77 Å)", "Te1": "1 Zn at 2.79 Å and 4 Zr at 3.05 Å", "Te2": "4 Zn at 2.84 Å and 3 Zr (2 at 2.95 and 1 at 3.77 Å)"}, "shortest_distances_of_other_pairs_Å": {"Zn–Zn": 3.97, "Zr–Zr": 3.97}, "lowest_mixture_of_other_formulas": [{"formula": "Zr3Te4", "space_group": "P6_3/m", "share_of_atoms": 0.562, "formation_energy_eV_per_atom": -1.082, "structure_is_by_analogy": true}, {"formula": "ZnTe", "space_group": "F-43m", "share_of_atoms": 0.358, "formation_energy_eV_per_atom": -0.568, "structure_is_from": "the Materials Project"}, {"formula": "Zr5Zn39", "space_group": "C2/m", "share_of_atoms": 0.08, "formation_energy_eV_per_atom": -0.203, "structure_is_from": "the Materials Project"}], "energy_above_that_mixture_meV_per_atom": 102}, "structure": {"cell": {"a": 4.052, "b": 3.974, "c": 11.906}, "sites": [["Zn", "2a", 0, 0, 0], ["Zr", "2b", 0.5, 0, 0.1709], ["Te", "2a", 0, 0, 0.7656], ["Te", "2b", 0.5, 0, 0.4875]], "relaxed_in": "r²SCAN", "before_relaxation": {"source": "a calculated one from the Alexandria database", "space_group": "Amm2", "cell": {"a": 4.139, "b": 4.003, "c": 11.542}, "sites": [["Zn", "2a", 0, 0, 0], ["Zr", "2b", 0.5, 0, 0.1718], ["Te", "2a", 0, 0, 0.7614], ["Te", "2b", 0.5, 0, 0.4798]]}}, "notes_on_the_results": {"notes": ["Through its 5 Te, Zn shares edges with 4 Zn and 6 Zr, and corners with 4 Zn (Zn–Te–Zn 174°) and 4 Zr. Through its 7 Te, Zr shares faces with 2 Zr, edges with 6 Zn and 2 Zr, and corners with 4 Zn and 8 Zr.", "No lower state came from starting with parallel or opposed spins.", "It has no gap, as the valence and conduction bands overlap, by at least 0.50 eV.", "With spin–orbit coupling it has no gap, as the valence and conduction bands overlap by at least 0.47 eV. Without it there is none, as they overlap by at least 0.50 eV. The two overlaps come from different k-points, so a change in them needn't all be the coupling's."]}, "run_times": {"relaxation_and_ground_state": ["The learned potential PET-MAD, first guess at the structure, which DFT may not use (4 atoms): 15 s on 4 vCPUs (AMD EPYC).", "r²SCAN single point, 11 runs: from 7 s (4 atoms, 324 k-points, light settings) to 19 s (8 atoms, 210 k-points, spin-polarised, light settings) on 4 vCPUs (AMD EPYC), summing to 2.0 min.", "r²SCAN single point, 2 runs (8 atoms, spin-polarised, light settings): 8 s (200 k-points) and 8 s (270 k-points) on 16 vCPUs (AMD EPYC).", "r²SCAN relaxation (4 atoms, 400 k-points, 7 steps): 25 s on 4 vCPUs (AMD EPYC).", "r²SCAN relaxation (4 atoms, 2,112 k-points, 6 steps): 14 s on 16 vCPUs (AMD EPYC).", "r²SCAN single point with band energies, 3 runs (4 atoms, 480 k-points): from 12 s (bands at 20 k-points) to 21 s (bands at 358 k-points) on 4 vCPUs, summing to 51 s.", "r²SCAN single point with band energies (4 atoms, 480 k-points, bands at 1,158 k-points): 11 s on 16 vCPUs (AMD EPYC).", "r²SCAN single point with density of states (4 atoms, 1,500 k-points): 31 s on 4 vCPUs (Intel Xeon).", "r²SCAN+SOC single point with density of states (4 atoms, 1,500 k-points): 23 s on 16 vCPUs (AMD EPYC).", "r²SCAN+SOC single point with band energies (4 atoms, 1,500 k-points, bands at 13 k-points): 21 s on 16 vCPUs (AMD EPYC).", "Together these used 39 vCPU-minutes."]}}